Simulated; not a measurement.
{"formula": "TlSe", "space_group": "I4/mcm", "property": "the gap's shift by zero-point motion and by warming, and its slope", "method": {"name": "the gap with temperature, starting from the crystal as relaxed in r²SCAN+rVV10", "program": "VASP 6.6.1; our DFT code; the learned potential PET-OMAD; the learned potential PET-MAD; the learned potential PET-OMat", "settings": {"functional": "r2SCAN"}, "run_in": "r²SCAN", "in_general": "Second-order perturbation theory (Allen, Heine and Cardona, non-adiabatic) shifts the ground state's band edges by PBEsol's or r²SCAN's harmonic phonons, corrected for long polar waves. Thermal expansion comes from a learned potential, which relaxes the crystal itself, and its effect from the ground state's method. Anharmonicity, spin–orbit coupling and excitons are omitted. PBE's zero-point shifts mostly lie within 25% of measured ones (Miglio and others, 2020), and slopes are usually too gentle. A run that names no functional takes r²SCAN where the tool allows that for the crystal, and otherwise PBEsol. In our tests on 15 crystals, r²SCAN's zero-point shifts were 40% over measured ones at the median. PBEsol's shifts are ABINIT's or Quantum ESPRESSO 7.5's, with our own pseudopotentials. r²SCAN's are VASP's, from displaced supercells. Our scripts join the sums and work out α, the expansion, supercells' force constants and, outside ABINIT, the longest waves.", "caveats": ["Its expansion is a learned potential's. Such potentials' expansions are typically 10 to 20% off measurement, and they often err on which axis expands more."]}, "values": {"zero-point_shift_of_the_gap_with_r²SCAN's_phonons_in_meV": null, "shift_of_the_gap_at_300_K_from_the_static_crystal's_with_r²SCAN's_phonons_in_meV": null, "change_of_the_gap_with_temperature_near_300_K_with_r²SCAN's_phonons_in_meV/K": null, "change_of_the_gap_with_temperature_near_300_K_at_a_fixed_lattice_with_r²SCAN's_phonons_in_meV/K": null, "zero-point_shift_of_the_gap_at_a_fixed_lattice_with_r²SCAN's_phonons_in_meV": null, "shift_of_the_gap_at_300_K_at_a_fixed_lattice_with_r²SCAN's_phonons_in_meV": null, "band_gap_at_300_K_with_r²SCAN's_phonons_in_eV": null, "Fröhlich_coupling_α_of_the_more_strongly_coupled_carrier_with_r²SCAN's_phonons": null}, "structure": {"cell": {"a": 8.023, "c": 7.027}, "sites": [["Tl", "4a", 0, 0, 0.25], ["Tl", "4b", 0, 0.5, 0.25], ["Se", "8h", 0.1802, 0.6802, 0]], "relaxed_in": "r²SCAN+rVV10", "starting_structure": "a measured one from the Crystallography Open Database"}, "notes_on_the_results": {"notes": ["The gap with temperature, by the non-adiabatic theory of Allen, Heine and Cardona in VASP, with r²SCAN's electrons and harmonic phonons in the ground state's own cell: not settled. In r²SCAN its gap is only 0.17 eV, which is under the 0.2 eV from which this project trusts the theory. What was calculated follows, but may be far off, and counts as no value. Between the ground state's band edges this calculation has a gap of 0.17 eV.", "At a fixed lattice, zero-point motion moves the valence edge (at the zone-boundary point k = (1, 0, 0)) by +23 meV and the conduction edge (at a point near k = (0.5, 0.5, 0.26)) by −27, and so the gap by −50. At 300 K these are +79, −98 and −177 meV.", "For comparison, the long-range field of polar phonons alone would bind a hole by 18 meV (α = 1.6, with ⟨√m⟩² = 0.45 electron masses), and an electron by 12 meV (α = 1.1, with ⟨√m⟩² = 0.22 electron masses). That is Fröhlich's αħω, with ε∞ = 10.7, ε₀ = 35.1 and a mean polar phonon of 12 meV. The Born charges and ε∞ are by perturbation theory in our DFT code, with r²SCAN.", "The phonons' mean energy is 11 meV. The atoms' root mean square displacements along one axis at 0 and 300 K are, in pm: Se 4.9 and 14.5; Tl 4.6 and 18.6.", "The thermal expansion is by the quasi-harmonic approximation to first order, in the learned potential PET-OMAD, on a structure that the potential relaxed and DFT didn't. Put on the ground state's own cell, it changes the volume by +0.36% at 0 K and +3.04% at 300 K, by which temperature it has changed a by +1.24% and c by +0.53%. In r²SCAN+rVV10 that moves the gap by +18 and +176 meV, with a slope of +0.548 meV/K near 300 K. Such potentials' expansions are typically 10 to 20% off measurement, and they often err on which axis expands more. A check by a second learned potential gave no usable result.", "At a fixed lattice, the gap changes by −0.499 meV/K near 300 K. With the expansion's +18 and +176 meV, its shifts at 0 and 300 K would be −32 and 0 meV, with a slope of +0.049 meV/K, but those totals count as no value. None of these shifts is settled.", "The phonons were calculated in one supercell, of 64 atoms and with one wave vector for its electrons, and interpolated to a mesh of 12×12×12, with a correction for longer polar waves. Halving that mesh moves the shifts at 0 and 300 K by 41 and 13 meV, and the slope by 0.10 meV/K, so they are rough. The sum's broadening, of 20 meV, makes the polar phonons' part of the slope a tenth or two too steep. The conduction edge's shift was taken 0.07 Å⁻¹ from it, at the nearest point that the sums' meshes hold, which makes it less sure. The gap is narrower than any on which the supercell's one wave vector has been tested, so that may screen the vibrations wrongly. A few long sound waves come out imaginary or next to zero from the interpolation, and the imaginary ones are left out. Tl moves so far that anharmonicity, which is left out, probably matters at 300 K. Spin–orbit coupling is left out, which with Tl can change an edge and its shift."]}, "run_times": {"this_calculation": ["Our DFT code, r²SCAN single point (8 atoms, 5×5×5 k-mesh): 9 s on 4 vCPUs (Intel Xeon).", "Our DFT code, r²SCAN DFPT permittivity and Born charges with their ground state (8 atoms, 5×5×5 k-mesh, 6×6×6 k-mesh for the field's response in a reduced basis): 2.1 min on 16 vCPUs (AMD EPYC).", "The learned potential PET-OMAD, relaxation, and quasi-harmonic phonons in supercells (8-atom unit cell): 1.8 min on 4 vCPUs (AMD EPYC).", "Our DFT code, r²SCAN+rVV10 single point, 4 runs (8 atoms, 192 k-points): 10 to 12 s each on 4 vCPUs (AMD EPYC), summing to 45 s.", "Our DFT code, r²SCAN+rVV10 single point with band energies, 4 runs (8 atoms, 5×5×5 k-mesh, bands at 62 k-points): 12 to 15 s each on 4 vCPUs (AMD EPYC), summing to 54 s.", "The learned potential PET-MAD, relaxation, and quasi-harmonic phonons in supercells (8-atom unit cell): 2.4 min on 4 vCPUs (AMD EPYC).", "The learned potential PET-OMat, relaxation, and quasi-harmonic phonons in supercells (8-atom unit cell): 1.7 min on 4 vCPUs (AMD EPYC)."]}}